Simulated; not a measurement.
{"formula": "MoO(PO4)", "space_group": "Pnma", "property": "electronic permittivity and Born charges", "method": {"name": "HSE06 perturbation theory, with the ions held, on the structure from r²SCAN+U (U = 2.7 eV on Mo), in its magnetic order", "program": "dft", "known_error": "In our tests of HSE06 on 15 magnetic insulators, beside four in which it gave no value or didn't finish, the electronic permittivity was typically 6% from the measured one, and no crystal's mean error was much over 10%, except in two compounds of Eu, whose values were 20 and 51% too high, but no tested crystal had a moment on a 4d or 5d metal."}, "notes": ["The indices and the reflectance, at normal incidence, hold well below the gap and above the vibrations, and the polarisability is by Clausius and Mossotti's relation. A single permittivity is a mean over directions, and the single index and the reflectance follow from the mean electronic permittivity. The principal indices are listed lowest first, and the birefringence is their spread.", "Tensors have x along a and y in the plane of a and b, and a Born tensor is that of the atom at its site's listed position, with a row for each direction of the field. An element's sites are numbered in the structure's order.", "The structure's stability wasn't tested in HSE06.", "The remaining notes are on the crystal's structure and ground state.", "The gap in r²SCAN+U may be too narrow, but a U on Mo or W can also open a gap in a crystal that is really a metal.", "r²SCAN+U can choose the wrong magnetic order, or give one to a crystal that really has none.", "A U can give moments to a compound with one d electron that really has none, as it does the metal SrVO₃, and VO₂, whose ions really pair."], "caution": "The crystal's structure or ground state is in some doubt; see the notes after the results.", "values": {"electronic_permittivity": 3.52, "refractive_index": 1.88, "principal_refractive_indices": [1.794, 1.909, 1.921], "birefringence": 0.127, "reflectance_below_the_gap": 0.093, "electronic_polarisability_Å3_per_formula_unit": 9.77, "electronic_permittivity_tensor": [[3.69, 0, 0], [0, 3.65, 0], [0, 0, 3.22]], "born_charges_e": [{"site": "Mo", "mean": 5.44, "tensor": [[6.41, 0, 1.01], [0, 5.53, 0], [0.81, 0, 4.37]]}, {"site": "P", "mean": 4.72, "tensor": [[4.17, 0, -0.27], [0, 5.42, 0], [0.3, 0, 4.57]]}, {"site": "O1", "mean": -2.06, "tensor": [[-2.59, 0, -1.63], [0, -1.14, 0], [-1.13, 0, -2.45]]}, {"site": "O2", "mean": -2.01, "tensor": [[-1.85, 0, -1.27], [0, -1.05, 0], [-1.13, 0, -3.12]]}, {"site": "O3", "mean": -1.76, "tensor": [[-4.0, 0, 0], [0, -0.68, 0], [-0.36, 0, -0.59]]}, {"site": "O4", "mean": -2.17, "tensor": [[-1.07, 0.24, -0.12], [0.33, -4.05, 0.84], [-0.04, 0.87, -1.4]]}]}, "structure": {"cell": {"a": 7.632, "b": 6.366, "c": 7.38}, "sites": [["Mo", "4c", 0.1717, 0.25, 0.227], ["P", "4c", 0.3765, 0.25, 0.6204], ["O", "4c", 0.0474, 0.25, 0.9901], ["O", "4c", 0.2182, 0.25, 0.4933], ["O", "4c", 0.3871, 0.25, 0.1719], ["O", "8d", 0.1289, 0.5581, 0.2456]], "relaxed_in": "r²SCAN+U (U = 2.7 eV on Mo)", "starting_structure": "a calculated one from the Alexandria database"}, "ground_state": {"method": "r²SCAN+U", "program": "dft", "energy_above_hull_meV_per_atom": 8, "magnetic_order": "antiferromagnetic"}, "notes_on_the_results": {"notes": ["The remaining notes are on the crystal's structure and ground state.", "The crystal lies 8 meV per atom above another structure of this formula, one from the Materials Project in space group P4/n."]}, "run_times": {"this_property": ["HSE06 single point (28 atoms, 3×3×3 k-mesh, spin-polarised): 5.2 min on 16 vCPUs (Intel Xeon).", "HSE06 DFPT permittivity and Born charges with their ground state (28 atoms, 3×3×3 k-mesh, further k-points of its own for the field's response, spin-polarised): 14 min on 32 vCPUs (Intel Xeon).", "Together these used 9.1 vCPU-hours."]}}